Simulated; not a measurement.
{"formula": "Tl3LaCe2Se6", "space_group": "C2/m", "property": "magnetic ground state among collinear orders", "method": {"name": "r²SCAN+rVV10", "program": "dft", "known_error": "On compounds of Ce, Yb and the actinides in our tests, it told rightly whether a magnet has a net moment or is an antiferromagnet in 29 of 41, and gave moments to 30 of 43 that have no magnetic order. Its competing phases and elements may have used any of our builds. Put on one zero, their energies agreed within 0.13 meV per atom in nine of ten, but about one magnetic run in fifty ended in another state."}, "notes": ["The moments are spins alone, and a site's is that within a sphere whose radius is about 0.4 of its atom's shortest bond.", "The values with spin–orbit coupling rest on a further run, with no atom moved and the spins started along c. All the others leave it out. A small change in Ce's spin doesn't show that the coupling matters little.", "r²SCAN leaves the 4f electron of trivalent Ce at the Fermi level, which can make an insulator a metal. A partly filled 4f shell has several states in r²SCAN, and a calculation can end in one that is up to 0.1 eV per atom above the lowest.", "The moment on Ce is the spin alone, without the orbital moment, which opposes the spin and is usually larger."], "caution": "Some of these results are doubtful; see the notes after them.", "structure": {"cell": {"a": 7.539, "b": 13.059, "c": 8.018, "beta": 108.28}, "sites": [["Tl", "2a", 0, 0, 0], ["Tl", "4g", 0, 0.3337, 0], ["La", "2d", 0, 0.5, 0.5], ["Ce", "4h", 0, 0.1667, 0.5], ["Se", "4i", 0.2349, 0, 0.713], ["Se", "8j", 0.2394, 0.3319, 0.7138]], "relaxed_in": "r²SCAN+rVV10", "starting_structure": "a calculated one from the Alexandria database"}, "values": {"magnetic_order": "antiferromagnetic", "kind_of_order_is_decided_in_this_method": true, "net_moment_μB_per_formula_unit": 0.0, "site_moments_μB": {"Ce": [1.02, -1.02]}, "with_spin_orbit": {"sizes_of_spin_moments_μB": {"Ce": 1.0}}, "without_it_on_the_same_k_points": {"sizes_of_spin_moments_μB": {"Ce": 1.02}}, "list_of_orders": [{"order": "the ground state's order (spins opposed in all of the Ce–Ce pairs at 4.35 Å and none at 8.02 Å)", "energy_meV_per_magnetic_atom": -0.6}, {"order": "spins opposed in all of the Ce–Ce pairs at 4.35 Å and all at 8.02 Å", "energy_meV_per_magnetic_atom": -0.5}, {"order": "spins opposed in 2/3 of the Ce–Ce pairs at 4.35 Å and all at 8.02 Å", "energy_meV_per_magnetic_atom": -0.1}, {"order": "spins opposed in none of the Ce–Ce pairs at 4.35 Å and all at 8.02 Å", "energy_meV_per_magnetic_atom": -0.1}, {"order": "parallel spins", "energy_meV_per_magnetic_atom": 0}]}, "ground_state": {"method": "r²SCAN+rVV10", "program": "dft", "energy_above_hull_meV_per_atom": 0}, "notes_on_the_results": {"notes": ["A run with spin–orbit coupling can settle in several states, so it was started both afresh and from the saved density of a run without the coupling. The start from the density gives the values with the coupling, since it ended 197 meV per Ce atom below the fresh start, which had a gap of 0.33 eV. These starts can't rule out a still lower state. Each run that read the density was on the DFT code, and its time includes a repeat of the run that saved it.", "By their coarse meshes of k-points, the list's energies can be several meV off.", "The lowest orders that were compared lie within 1 meV per magnetic atom of each other, so in this method the crystal would order only below about 10 K, if at all, unless other pairs of spins couple more strongly.", "Spins are opposed in all of the Ce–Ce pairs at 4.35 Å. The spins form alternating (010) layers, 2.2 to 4.4 Å apart.", "This is the lowest state found from 13 collinear starts. The list's distances and energies, per Ce, are from rougher runs with fewer k-points, on the structure relaxed from parallel spins. With the full k-points, and relaxed only where that promised a gain, this state lies 0.6 meV per Ce below parallel spins. Relaxing this order promised next to no gain, so its structure is the one to which the parallel start relaxed. The list leaves out further states, from −0.1 up.", "Beside the open 4f shell of trivalent Ce, the gap in r²SCAN+rVV10 usually opens at the 4f levels, and one of this size was typically a third of HSE06's in our tests."]}}